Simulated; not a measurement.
{"formula": "In4GaBi3", "space_group": "C2/m", "property": "relaxed structure and formation energy", "method": {"name": "r²SCAN+rVV10", "program": "dft"}, "notes": ["The values with spin–orbit coupling rest on a further run, with no atom moved. All the others leave it out.", "The hull is built from a list of measured and predicted phases of these elements, in the same method. Most of those were relaxed by a learned potential and then loosely by DFT, which in a few left the potential's cell as it was.", "Without spin–orbit coupling, which lowers free atoms of Tl, Pb, Bi and Po, the cohesive energy is too high.", "The states at the Fermi level are averaged over about 0.1 eV.", "A label such as In1 counts that element's sites, in the structure's order.", "The formation energy is relative to fcc In, α-Ga and rhombohedral Bi.", "Our list of phases has no other structure of this formula, so none was compared."], "caution": "Some of these results are doubtful; see the notes after them.", "values": {"formation_energy_eV_per_atom": 0.062, "energy_above_hull_meV_per_atom": 91, "cohesive_energy_eV_per_atom": 2.6, "band_gap_eV": 0.0, "states_at_fermi_level_per_eV_per_atom": 0.43, "unenhanced_sommerfeld_coefficient_mJ_per_K2_per_mol_of_atoms": 1.02, "density_g_per_cm3": 8.57, "volume_Å3_per_atom": 27.98, "magnetic_order": "none", "formation_energy_with_spin_orbit_eV_per_atom": 0.059, "band_gap_with_spin_orbit_eV": 0.0, "states_at_fermi_level_with_spin_orbit_per_eV_per_atom": 0.48, "dimensions_of_bonding": 3, "is_polar": false, "nearest_neighbours_Å": {"In–Ga": 2.86, "In–Bi": 3.06, "Bi–Bi": 3.2, "In–In": 3.2}, "neighbours": {"In1": "2 Ga at 2.86 and 2.96 Å, 2 Bi at 3.06 Å and 3 In at 3.20 Å", "In2": "7 In (3 at 3.20, 2 at 3.39 and 2 at 3.51 Å) and 1 Bi at 3.21 Å", "Ga": "4 In (2 at 2.86 and 2 at 2.96 Å), 2 Ga at 3.20 Å and 4 Bi at 3.35 Å", "Bi1": "4 Bi (2 at 3.20 and 2 at 3.27 Å) and 4 Ga at 3.35 Å", "Bi2": "3 In (2 at 3.06 and 1 at 3.21 Å) and 3 Bi (2 at 3.20 and 1 at 3.27 Å)"}, "lowest_mixture_of_other_formulas": [{"formula": "InBi", "space_group": "F-43m", "share_of_atoms": 0.75, "formation_energy_eV_per_atom": -0.04, "structure_is_from": "the Materials Project"}, {"formula": "Ga", "share_of_atoms": 0.125}, {"formula": "In", "share_of_atoms": 0.125}], "energy_above_that_mixture_meV_per_atom": 91}, "structure": {"cell": {"a": 23.795, "b": 5.884, "c": 3.198, "beta": 89.81}, "sites": [["In", "4i", 0.1021, 0, 0.4671], ["In", "4i", 0.2328, 0, 0.229], ["Ga", "2a", 0, 0, 0], ["Bi", "2d", 0, 0.5, 0.5], ["Bi", "4i", 0.3625, 0, 0.4999]], "relaxed_in": "r²SCAN+rVV10", "before_relaxation": {"source": "a calculated one from the Alexandria database", "space_group": "C2/m", "cell": {"a": 25.655, "b": 5.373, "c": 3.443, "beta": 95.97}, "sites": [["In", "4i", 0.0922, 0, 0.57], ["In", "4i", 0.212, 0, 0.2002], ["Ga", "2a", 0, 0, 0], ["Bi", "2d", 0, 0.5, 0.5], ["Bi", "4i", 0.3405, 0, 0.3491]]}}, "notes_on_the_results": {"notes": ["DFT reaches this structure both by itself and after a learned potential has taken the relaxation's first steps. No distortion of lower symmetry was looked for, except any that an order of spins or orbitals brings, so the crystal may be unstable against one.", "The crystal's relaxation moved far from the starting structure.", "The InBi in the mixture lies 13 meV per atom below a measured form, which is in space group P4/nmm (COD 9008957).", "No lower state came from starting with parallel or opposed spins."], "on_the_method": {"known_error": "On compounds with a large volume per atom in our tests, it missed measured formation enthalpies by 0.06 eV per atom and volumes by 1.7% on average. Its competing phases and elements may have used any of our builds. Put on one zero, their energies agreed within 0.13 meV per atom in nine of ten, but about one magnetic run in fifty ended in another state."}}, "run_times": {"relaxation_and_ground_state": ["The learned potential PET-MAD, first guess at the structure, which DFT may not use (8 atoms): 13 s on 4 vCPUs (Intel Xeon).", "r²SCAN+rVV10 single point, 3 runs (8 atoms): from 8 s (144 k-points, light settings) to 14 s (40 k-points, spin-polarised) on 4 vCPUs, summing to 36 s.", "r²SCAN+rVV10 single point, 8 runs: from 7 s (8 atoms, 144 k-points, spin-polarised, light settings) to 20 s (16 atoms, 72 k-points, spin-polarised, light settings) on 16 vCPUs, summing to 92 s.", "r²SCAN+rVV10 relaxation, 6 runs (8 atoms): from 10 s (72 k-points, 9 steps) to 34 s (432 k-points, 7 steps) on 16 vCPUs (AMD EPYC), summing to 2.0 min.", "r²SCAN+rVV10 single point with band energies (8 atoms, 192 k-points, bands at 248 k-points): 10 s on 16 vCPUs (AMD EPYC).", "r²SCAN+rVV10 single point with density of states (8 atoms, 84 k-points, 672-point k-mesh for the density of states): 11 s on 16 vCPUs (AMD EPYC).", "r²SCAN+rVV10+SOC single point with density of states (8 atoms, 84 k-points, 672-point k-mesh for the density of states): 36 s on 16 vCPUs (Intel Xeon).", "Together these used 74 vCPU-minutes."]}}